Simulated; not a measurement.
{"formula": "Na3AuO2", "space_group": "P4_2/mnm", "property": "Seebeck coefficient against doping and temperature", "of": {"carriers": "holes"}, "method": {"name": "Boltzmann equation at a constant relaxation time, on r²SCAN's bands with spin–orbit coupling", "program": "The DFT code and BoltzTraP2 26.3.1", "known_error": "In our only tests with gaps over 1 eV in r²SCAN, on three oxides and TiCoSb, whose gaps reach 2.2 eV, it fell short of all 14 measured coefficients, typically by a third. Our checks add no k-points between the lines that a note describes, so a value can occasionally be off by several times what they show, above all where many bands cross near an edge, as in a supercell."}, "notes": ["Each mass is that of one parabolic band with as many holes and the same conductivity or Seebeck coefficient.", "The values without an axis are for grains of all orientations side by side.", "While one sign of carrier conducts, the coefficient depends on how the relaxation time changes with energy, and not on its length. The second set of values has scattering in proportion to the density of states, which in doped crystals missed measurements by more, nearly always falling short, and sometimes had the wrong sign.", "Doping only moves the Fermi level in the static crystal's bands, which is crude at 10²¹ per cm³. Phonon drag and polarons are left out, and whether the crystal can be so doped or so heated isn't calculated.", "The remaining notes are on the crystal's structure and ground state.", "In our tests on compounds of Rh, Ir, Pd, Pt or Au with oxygen or a halogen, the gap in r²SCAN was typically 30 to 50% narrower than HSE06's, which may itself be too wide."], "caution": "Some of these results are doubtful; see the notes after them.", "values": {"net_doping_per_cm3": [1e+18, 1e+19, 1e+20, 1e+21], "seebeck_coefficient_microvolt_per_K": {"300 K": [699, 500, 304, 121], "600 K": [782, 584, 385, 191], "900 K": [819, 621, 423, 225]}, "seebeck_coefficient_with_scattering_by_density_of_states_microvolt_per_K": {"300 K": [642, 443, 247, 62], "600 K": [737, 538, 341, 147], "900 K": [782, 587, 389, 193]}, "seebeck_coefficient_by_axis_microvolt_per_K": {"a": {"300 K": [702, 504, 307, 124], "600 K": [785, 587, 389, 194], "900 K": [821, 623, 425, 227]}, "c": {"300 K": [691, 493, 296, 112], "600 K": [772, 574, 376, 180], "900 K": [812, 614, 416, 218]}}, "conductivity_over_relaxation_time_1e18_per_ohm_m_s": {"300 K": [0.0026, 0.026, 0.25, 1.8], "600 K": [0.0012, 0.012, 0.12, 0.99], "900 K": [0.00076, 0.0076, 0.075, 0.68]}, "conductivity_over_relaxation_time_by_axis_1e18_per_ohm_m_s": {"a": {"300 K": [0.0028, 0.028, 0.27, 2.0], "600 K": [0.0013, 0.013, 0.13, 1.1], "900 K": [0.00084, 0.0084, 0.083, 0.76]}, "c": {"300 K": [0.0022, 0.022, 0.21, 1.5], "600 K": [0.00094, 0.0094, 0.092, 0.77], "900 K": [0.00058, 0.0058, 0.058, 0.52]}}, "undoped_seebeck_coefficient_microvolt_per_K": {"900 K": -1096}, "undoped_seebeck_coefficient_with_scattering_by_density_of_states_microvolt_per_K": {"900 K": -1110}, "undoped_seebeck_coefficient_by_axis_microvolt_per_K": {"a": {"900 K": -1065}, "c": {"900 K": -1149}}, "undoped_conductivity_over_relaxation_time_1e18_per_ohm_m_s": {"900 K": 5.3e-05}, "undoped_conductivity_over_relaxation_time_by_axis_1e18_per_ohm_m_s": {"a": {"900 K": 5.1e-05}, "c": {"900 K": 5.7e-05}}, "undoped_carriers_of_each_sign_per_cm3": {"900 K": 3100000000000000.0}, "fermi_level_below_the_valence_band_top_eV": {"300 K": [-0.16, -0.1, -0.04, 0.03], "600 K": [-0.39, -0.27, -0.15, -0.02], "900 K": [-0.63, -0.45, -0.27, -0.09]}, "conductivity_mass_in_electron_masses": {"300 K": [11, 11, 11, 16], "600 K": [24, 24, 24, 28], "900 K": [37, 37, 38, 41]}, "seebeck_mass_in_electron_masses": {"300 K": [4.9, 4.9, 4.9, 4.5], "600 K": [4.7, 4.7, 4.6, 4.4], "900 K": [4.2, 4.2, 4.1, 4.0]}, "highest_power_factor_over_relaxation_time_1e10_W_per_m_K2_s": {"300 K": 3.2, "600 K": 3.6, "900 K": 3.4}, "doping_at_that_power_factor_per_cm3": {"300 K": 4e+20, "600 K": 1e+21, "900 K": 1e+21}, "seebeck_coefficient_at_that_power_factor_microvolt_per_K": {"300 K": 188, "600 K": 194, "900 K": 225}, "gap_of_these_bands_eV": 1.97}, "structure": {"cell": {"a": 9.655, "c": 4.566}, "sites": [["Na", "4f", 0.1561, 0.1561, 0], ["Na", "8i", 0.1507, 0.4857, 0], ["Au", "4g", 0.1672, 0.8328, 0], ["O", "8i", 0.0167, 0.6898, 0]], "relaxed_in": "r²SCAN", "starting_structure": "a calculated one from the Materials Project"}, "ground_state": {"method": "r²SCAN", "program": "dft", "energy_above_hull_meV_per_atom": 0, "magnetic_order": "none"}, "notes_on_the_results": {"notes": ["The holes are so heavy that they may hop rather than move in bands, which the calculation assumes.", "The bands have a gap of 1.97 eV, against a gap of 2.05 eV without spin–orbit coupling.", "Within 0.3 eV of their top, the valence bands have maxima at Γ (one valley), at X (2 valleys, 0.07 eV lower) and at M (one valley, shared by 2 bands, 0.17 eV lower). Valleys with a barrier of under 15 meV between them count as one. Where two bands cross, the interpolation can make the crossing look like a valley.", "The sums count the calculated bands' states within 1.2 eV of the band edges, with BoltzTraP2's limit on the Fermi function's argument (fd._FD_XMAX) set to 60. For the second set, our script finds the mean squared velocity at each energy in bins of 0.005 meV, on up to eight randomly shifted k-meshes.", "BoltzTraP2 interpolated the bands from 198 k-points that symmetry leaves distinct, and misses further points near the edges by about 1 meV. The crystal's lattice planes lie up to 9.7 Å apart, so each k-point near a band edge was put on a line of 12 across the zone, at right angles to those planes. As a check, the sums were repeated with lines of half as many, with other random shifts. That changes the given tables of Seebeck coefficients and conductivities by 2% or less, with a coefficient's size taken as at least 86 μV/K and at most 500.", "The undoped values hang on the gap, and the coefficient above all on the assumption that electrons and holes have the same relaxation time. At 900 K they hold only for a perfect crystal, since a real one's defects can outnumber so few carriers. At 300 and 600 K so few carriers cross the gap that they aren't given.", "The highest power factor is sought among the dopings of 10¹⁷ to 10²¹ per cm³ that give the coefficient the carriers' own sign, and leave the Fermi level within 0.5 eV of the gap. At 900 K it is still rising at one of those limits."]}, "run_times": {"this_property": ["r²SCAN+SOC single point with band energies, 3 runs (24 atoms, 24 k-points): from 25 s (bands at 18 k-points) to 71 s (bands at 58 k-points) on 16 vCPUs, summing to 2.2 min.", "r²SCAN+SOC single point with band energies (24 atoms, 24 k-points, bands at 139 k-points): 77 s on 16 vCPUs (Intel Xeon).", "BoltzTraP2, band interpolation and Boltzmann transport, 2 runs (24 atoms, 12 bands): 12 s (95 irreducible k-points) and 17 s (198 irreducible k-points) on 4 vCPUs (AMD EPYC).", "BoltzTraP2, band interpolation and search for valleys (24 atoms, 12 bands, 65 irreducible k-points): 2 s on 4 vCPUs (AMD EPYC).", "Together these used 58 vCPU-minutes."]}}